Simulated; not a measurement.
{"material": "amorphous SiO₂/largely crystalline HfO₂ with an oxide layer of 75% Ta and 25% Be", "family": "dipole layers between amorphous silica and largely crystalline hafnia", "design": {"dopant": "Ta", "codopant": "Be", "share": 25}, "added_cations_1e14_per_cm2": {"Be": 1.81, "Ta": 5.44}, "method": "Learned potentials made this structure. NEP89 quenched the two films, and PET-MAD relaxed them, and then, with every mass set to 25 u, melted the middle of the stack at 5000 K, held it at 3200 K for 4.5 ps, cooled it to 1400 K in 9 ps and then to 100 K, and relaxed it. r²SCAN at 500 eV (PAW, Γ point, dipole correction) then relaxed it for up to 12 steps, towards 0.12 eV/Å. Atoms tagged 0 stayed where the potentials put them, and those tagged 2 moved as one body. The undoped stacks' and crystalline oxides' values were calculated beforehand in the DFT code, with the same PAW files. A threshold shift is the vacuum step of a blank, which is the same stack with a layer of HfO₂, less this stack's.", "check_against_measurements": "This method missed its check: for six elements, differences between mean shifts were 0.32 V off, where 0.25 was allowed and predicting no change gives 0.44. That supports a large change's direction, and not its size. The other quantities are unchecked. No measured shift was compared for Be.", "limits": "There is no silicon channel, gate metal or fixed charge, and the layer was put at the interface by hand. The potentials have no explicit long-range electrostatics. PET-MAD's energies favour large dipoles more than r²SCAN's do, so it probably exaggerates differences between layers. The slab's free faces can set its gap. The melt's height is fixed by an assumed volume for each oxide, which the added thickness mostly repeats.", "note": "This is one small glass. Its step scatters from glass to glass by 0.6 to 1.2 V, depending on the layer, so only the mean of many is a prediction. A state's shares are as the DFT code divides it among the atoms, and another division would give other shares.", "zero_of_the_shifts": "The blank only adds HfO₂ to HfO₂, which should shift nothing, yet its vacuum step lies 0.26 ± 0.05 V from that of the stack with no layer, for an unknown cause. So the zero of these shifts is unsure by about that much, and those from the blank were mostly more negative than the measured ones. This layer's mean shift is negative from the blank and positive from the stack with no layer, so the calculation doesn't show which way it moves a threshold.", "threshold_shift_of_all_cells_V": {"mean": -0.051, "standard_error": 0.069, "cells": 128, "mean_from_the_stack_with_no_layer": 0.214}, "r2SCAN": {"vacuum_step_hafnia_less_silica_eV": -0.919, "slab_gap_eV": 3.874, "highest_filled_state_shares": {"Si": 0.0, "O": 0.96, "Hf": 0.04, "Ta": 0.0, "Be": 0.0}, "lowest_empty_state_shares": {"Si": 0.01, "O": 0.35, "Hf": 0.06, "Ta": 0.58, "Be": 0.0}, "threshold_shift_V": -0.473, "largest_force_left_eV_per_angstrom": 0.462, "dopants": {"Be": {"effective_coordination_number": 3.16, "oxygen_bond_angstrom": 1.588, "share_of_its_oxygens_on_Si": 0.43, "share_of_its_oxygens_on_Hf": 0.57}, "Ta": {"effective_coordination_number": 4.88, "oxygen_bond_angstrom": 1.931, "share_of_its_oxygens_on_Si": 0.11, "share_of_its_oxygens_on_Hf": 0.78}}, "Si_O_Si_bridges": 45, "oxygens_on_one_Si": 6, "O_O_bonds": 0}, "structure_from_the_learned_potentials": {"cell_angstrom": [10.5, 10.5, 29.0], "elements": "Si O O O O O O O O O Si Si O Si O O O O O Si O O Si Si Si O O Si O O O O O Si Si Si Si O O O Si O Si O O Si O Si O O O O O O O Si Si O O Si O Si Si O O Si O O O O O Si Hf Hf O Hf Hf O O O Hf O Hf O O O O O O O O O O O Hf Hf O O O O O O O O O O O Hf O O O Hf O Hf Hf O Hf O O Hf O Hf Hf O O Hf O O Hf O O Hf Hf O Hf O O O Hf O Hf O O Hf O O O Ta Ta Ta O O O O O O O Ta Ta O Ta O O O Be Be O O O", "tags": "0100100000001111101000011001101000111101010101101010101100100110000111101112121222122222222111221122211212211212121112121222111221112121111212211111111111111111111111111", "positions_angstrom": [[1.001, 0.464, 6.181], [0.619, 9.14, 9.881], [0.733, 9.462, 5.555], [10.414, 1.648, 5.84], [3.286, 10.423, 15.89], [9.079, 9.995, 8.518], [3.467, 5.588, 7.394], [7.79, 6.24, 5.193], [2.524, 7.428, 5.568], [0.857, 7.606, 7.506], [3.625, 1.691, 6.645], [9.263, 5.832, 5.776], [6.081, 2.288, 13.508], [4.059, 9.345, 11.599], [7.093, 7.028, 19.829], [0.402, 2.366, 12.506], [7.166, 6.529, 11.589], [1.061, 4.887, 7.743], [0.443, 10.128, 12.3], [0.24, 6.236, 8.136], [2.949, 3.075, 7.132], [9.174, 3.035, 7.873], [0.988, 7.881, 5.904], [7.965, 5.184, 11.207], [3.906, 3.244, 10.654], [4.939, 6.402, 5.245], [7.831, 2.153, 5.815], [1.667, 3.383, 12.557], [0.284, 6.234, 9.745], [4.55, 7.909, 7.325], [4.828, 2.135, 9.909], [6.599, 3.22, 7.873], [0.977, 0.293, 7.787], [2.572, 4.368, 8.006], [10.216, 1.042, 11.86], [0.043, 10.422, 9.074], [0.345, 5.968, 11.347], [7.4, 8.947, 10.37], [10.41, 6.859, 5.183], [2.634, 8.651, 11.395], [3.802, 6.824, 6.36], [7.87, 2.343, 10.066], [9.294, 2.764, 6.249], [7.925, 4.845, 9.625], [5.089, 1.95, 5.977], [6.399, 7.763, 10.894], [3.096, 4.124, 9.536], [7.906, 3.385, 8.85], [2.784, 2.622, 11.646], [3.947, 0.714, 7.878], [8.839, 6.475, 18.065], [9.305, 6.053, 7.4], [10.403, 1.081, 10.224], [6.349, 5.993, 7.355], [1.411, 4.86, 11.874], [5.906, 3.79, 12.946], [7.565, 9.588, 8.849], [6.233, 4.165, 5.418], [0.488, 7.449, 11.991], [6.339, 5.727, 5.748], [6.504, 0.295, 8.623], [4.98, 0.706, 9.138], [1.027, 8.867, 11.421], [2.498, 0.951, 5.733], [7.126, 8.416, 7.83], [6.422, 2.822, 6.286], [9.533, 4.225, 5.524], [9.441, 5.322, 11.783], [5.599, 7.171, 9.624], [4.877, 4.051, 11.693], [4.492, 10.142, 10.271], [5.906, 7.376, 8.06], [1.7, 3.325, 19.68], [8.864, 2.701, 19.787], [7.555, 1.21, 16.517], [8.815, 7.089, 23.388], [5.367, 8.293, 19.609], [1.811, 8.343, 21.804], [3.681, 9.494, 20.243], [1.814, 0.368, 21.998], [3.564, 9.755, 22.287], [5.314, 8.343, 21.806], [7.134, 5.417, 18.509], [0.067, 5.939, 23.811], [3.564, 3.132, 23.759], [8.814, 5.616, 22.002], [0.064, 8.379, 23.76], [5.312, 3.092, 21.802], [7.06, 3.131, 23.758], [7.063, 8.381, 23.763], [3.565, 0.692, 23.812], [0.405, 1.875, 19.266], [3.516, 4.353, 20.182], [0.36, 7.117, 19.383], [3.564, 4.504, 22.287], [0.064, 9.754, 22.29], [7.77, 9.087, 17.765], [2.392, 7.307, 17.628], [0.065, 3.13, 23.756], [7.063, 0.692, 23.817], [1.814, 3.094, 21.802], [6.89, 1.704, 19.888], [10.43, 4.16, 20.213], [3.565, 5.941, 23.814], [2.054, 10.03, 18.34], [8.813, 8.343, 21.806], [5.316, 0.368, 21.998], [0.129, 0.092, 18.265], [7.234, 4.211, 20.162], [5.313, 5.618, 21.999], [1.552, 5.978, 15.729], [7.064, 9.754, 22.292], [3.329, 1.921, 19.455], [1.816, 7.088, 23.386], [5.178, 2.855, 19.705], [6.905, 5.019, 16.446], [7.475, 1.013, 14.44], [8.813, 0.367, 22.003], [5.189, 9.759, 18.136], [5.315, 1.839, 23.386], [7.015, 9.606, 20.067], [8.814, 1.839, 23.387], [5.313, 7.089, 23.388], [7.062, 5.942, 23.812], [3.832, 5.322, 16.294], [3.588, 0.784, 17.765], [8.624, 2.655, 14.74], [0.065, 0.691, 23.813], [1.815, 1.84, 23.385], [3.671, 7.053, 19.863], [10.482, 9.518, 20.077], [2.039, 8.352, 19.618], [7.062, 4.505, 22.287], [1.888, 4.666, 18.084], [0.065, 4.504, 22.286], [5.308, 4.34, 18.441], [8.769, 0.866, 18.729], [10.153, 8.712, 17.433], [8.891, 8.051, 19.481], [1.817, 5.618, 21.996], [0.322, 6.692, 17.291], [3.56, 8.382, 23.757], [8.813, 3.093, 21.804], [3.72, 5.627, 18.479], [2.136, 3.604, 14.105], [3.856, 10.114, 13.021], [5.678, 4.996, 14.022], [9.198, 2.521, 16.481], [6.868, 0.385, 18.391], [5.659, 6.045, 15.674], [2.8, 2.478, 16.759], [8.628, 1.208, 12.357], [5.446, 6.776, 17.82], [6.822, 7.542, 15.425], [10.388, 1.104, 16.536], [7.389, 3.9, 12.107], [5.29, 8.319, 11.942], [2.035, 4.025, 15.985], [4.299, 9.482, 14.754], [0.194, 3.765, 16.244], [8.451, 8.424, 16.018], [4.003, 7.64, 15.228], [5.951, 10.205, 14.916], [8.526, 3.57, 17.995], [7.897, 2.357, 11.539], [2.865, 6.79, 16.104], [9.649, 7.099, 15.607], [8.595, 9.787, 14.778], [5.423, 1.674, 17.948]]}, "structure_after_r2SCAN": {"cell_angstrom": [10.5, 10.5, 29.0], "elements": "Si O O O O O O O O O Si Si O Si O O O O O Si O O Si Si Si O O Si O O O O O Si Si Si Si O O O Si O Si O O Si O Si O O O O O O O Si Si O O Si O Si Si O O Si O O O O O Si Hf Hf O Hf Hf O O O Hf O Hf O O O O O O O O O O O Hf Hf O O O O O O O O O O O Hf O O O Hf O Hf Hf O Hf O O Hf O Hf Hf O O Hf O O Hf O O Hf Hf O Hf O O O Hf O Hf O O Hf O O O Ta Ta Ta O O O O O O O Ta Ta O Ta O O O Be Be O O O", "tags": "0100100000001111101000011001101000111101010101101010101100100110000111101112121222122222222111221122211212211212121112121222111221112121111212211111111111111111111111111", "positions_angstrom": [[1.001, 0.464, 6.181], [0.626, 9.13, 9.868], [0.733, 9.462, 5.555], [10.414, 1.648, 5.84], [3.681, 10.773, 15.79], [9.079, 9.995, 8.518], [3.467, 5.588, 7.394], [7.79, 6.24, 5.193], [2.524, 7.428, 5.568], [0.857, 7.606, 7.506], [3.625, 1.691, 6.645], [9.263, 5.832, 5.776], [6.15, 2.334, 13.337], [4.07, 9.383, 11.562], [7.375, 7.22, 19.385], [0.474, 2.378, 12.464], [7.221, 6.573, 11.554], [1.061, 4.887, 7.743], [0.489, 10.15, 12.26], [0.24, 6.236, 8.136], [2.949, 3.075, 7.132], [9.174, 3.035, 7.873], [0.988, 7.881, 5.904], [8.018, 5.235, 11.154], [3.944, 3.238, 10.58], [4.939, 6.402, 5.245], [7.831, 2.153, 5.815], [1.753, 3.372, 12.464], [0.3, 6.253, 9.739], [4.55, 7.909, 7.325], [4.868, 2.132, 9.858], [6.599, 3.22, 7.873], [0.977, 0.293, 7.787], [2.572, 4.368, 8.006], [10.294, 1.064, 11.803], [0.05, 10.409, 9.062], [0.389, 5.976, 11.338], [7.407, 8.971, 10.37], [10.41, 6.859, 5.183], [2.657, 8.661, 11.393], [3.802, 6.824, 6.36], [7.873, 2.319, 10.025], [9.294, 2.764, 6.249], [7.966, 4.862, 9.582], [5.089, 1.95, 5.977], [6.404, 7.792, 10.895], [3.109, 4.138, 9.513], [7.906, 3.385, 8.85], [2.822, 2.578, 11.537], [3.947, 0.714, 7.878], [9.091, 6.718, 17.575], [9.305, 6.053, 7.4], [10.464, 1.102, 10.174], [6.349, 5.993, 7.355], [1.461, 4.854, 11.821], [5.952, 3.839, 12.804], [7.565, 9.588, 8.849], [6.233, 4.165, 5.418], [0.523, 7.452, 11.986], [6.339, 5.727, 5.748], [6.504, 0.295, 8.623], [4.991, 0.698, 9.115], [1.054, 8.867, 11.405], [2.498, 0.951, 5.733], [7.126, 8.416, 7.83], [6.422, 2.822, 6.286], [9.533, 4.225, 5.524], [9.484, 5.333, 11.757], [5.607, 7.19, 9.626], [4.898, 4.087, 11.578], [4.491, 10.112, 10.202], [5.906, 7.376, 8.06], [2.025, 3.466, 19.107], [9.232, 2.872, 19.342], [7.826, 1.435, 16.207], [9.104, 7.335, 22.888], [5.696, 8.45, 19.158], [2.1, 8.589, 21.304], [3.974, 9.829, 19.625], [2.103, 0.615, 21.499], [3.852, 10.002, 21.788], [5.602, 8.59, 21.306], [7.44, 5.598, 18.067], [0.356, 6.185, 23.312], [3.852, 3.378, 23.259], [9.103, 5.863, 21.502], [0.353, 8.625, 23.261], [5.601, 3.339, 21.303], [7.348, 3.377, 23.258], [7.352, 8.628, 23.264], [3.854, 0.938, 23.312], [0.693, 2.021, 18.798], [3.785, 4.575, 19.674], [0.592, 7.297, 18.95], [3.853, 4.75, 21.788], [0.353, 10.0, 21.79], [8.121, 9.278, 17.366], [2.653, 7.547, 17.218], [0.353, 3.377, 23.257], [7.352, 0.938, 23.317], [2.103, 3.34, 21.303], [7.222, 1.924, 19.46], [10.754, 4.322, 19.707], [3.853, 6.188, 23.315], [2.187, 10.162, 17.885], [9.102, 8.59, 21.306], [5.604, 0.614, 21.498], [0.328, 0.291, 17.677], [7.489, 4.418, 19.704], [5.602, 5.864, 21.499], [1.844, 6.201, 15.28], [7.352, 10.0, 21.792], [3.7, 2.085, 19.277], [2.104, 7.335, 22.886], [5.526, 3.097, 19.248], [7.22, 5.217, 16.016], [7.675, 1.138, 14.2], [9.102, 0.613, 21.503], [5.576, 9.868, 17.655], [5.603, 2.085, 22.886], [7.294, 9.808, 19.626], [9.102, 2.086, 22.888], [5.602, 7.335, 22.888], [7.351, 6.189, 23.312], [4.037, 5.474, 15.951], [3.934, 0.674, 17.845], [8.708, 2.941, 14.354], [0.353, 0.938, 23.313], [2.104, 2.087, 22.886], [3.954, 7.321, 19.444], [10.75, 9.712, 19.577], [2.21, 8.534, 19.142], [7.351, 4.751, 21.788], [2.034, 5.099, 17.722], [0.354, 4.751, 21.787], [5.591, 4.588, 17.98], [9.074, 1.016, 18.366], [10.482, 8.877, 16.907], [9.179, 8.27, 19.048], [2.105, 5.865, 21.496], [0.594, 6.808, 16.836], [3.849, 8.629, 23.258], [9.102, 3.339, 21.304], [3.972, 5.871, 18.088], [2.34, 3.57, 13.966], [3.882, 10.299, 12.89], [5.761, 5.106, 13.789], [9.459, 2.909, 16.009], [7.192, 0.61, 17.978], [5.912, 6.257, 15.359], [2.807, 2.807, 16.866], [8.701, 1.249, 12.242], [5.715, 6.984, 17.366], [7.084, 7.7, 15.006], [10.592, 1.446, 16.029], [7.43, 3.937, 11.988], [5.302, 8.366, 11.939], [2.305, 4.245, 15.762], [4.504, 9.735, 14.589], [0.366, 4.212, 15.91], [8.75, 8.524, 15.628], [4.249, 7.872, 14.96], [6.208, 10.315, 14.557], [8.748, 3.778, 17.6], [7.935, 2.413, 11.483], [3.113, 7.0, 15.722], [9.921, 7.204, 15.142], [8.849, 9.952, 14.469], [5.663, 1.823, 17.6]]}, "run_times": ["melt and quench of 2 cells with the learned potential PET-MAD, 64 runs (169 atoms): 2,091 to 5,476 s each on 4 vCPUs (AMD EPYC, Intel Xeon).", "r²SCAN relaxation, 128 runs (169 atoms): 141 to 1,250 s each on 16 vCPUs (AMD EPYC, Intel Xeon).", "HSE06 single point, 4 runs (169 atoms): 439 to 1,078 s each on 16 vCPUs (AMD EPYC, Intel Xeon)."]}